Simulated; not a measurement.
{"formula": "Cs2RuO3", "space_group": "P-62c", "property": "refractive index and optical absorption", "method": {"name": "r²SCAN+rVV10 by independent particles, moved to HSE06's gap, without excitons, local fields, phonons or spin–orbit coupling", "program": "dft", "known_error": "We have no test on magnets, and in our tests on 54 other crystals with direct gaps over 1.2 eV, it missed the refractive index measured below the gap by 3% on average."}, "notes": ["In a magnet one shift for all transitions is crude, and those within an ion's own shell, which colour many such crystals, are missing.", "The onsets share the error of HSE06's gap. In our one test on a magnet of a 4d or 5d metal HSE06's gap was about 2 eV wider than the measured one, and in 44 magnetic insulators of 3d metals it missed by 0.7 eV on average.", "Coordinates of k are in the reciprocal axes of the conventional cell.", "The remaining notes are on the crystal's structure and ground state.", "Without a U, the gap in r²SCAN+rVV10 of a compound with moments on an open d shell can be several times too narrow.", "r²SCAN+rVV10 can choose the wrong magnetic order, or give one to a crystal that really has none."], "caution": "The crystal's structure or ground state is in some doubt; see the notes after the results.", "structure": {"cell": {"a": 6.787, "c": 8.014}, "sites": [["Cs", "2a", 0, 0, 0], ["Cs", "2c", "1/3", "2/3", 0.25], ["Ru", "2d", "2/3", "1/3", 0.25], ["O", "6h", 0.3719, 0.1347, 0.25]], "relaxed_in": "r²SCAN+rVV10", "starting_structure": "a calculated one, made by putting other elements into a structure from the Materials Project or the Crystallography Open Database and relaxing it with the learned potential PET-OMat"}, "values": {"refractive_index_at_long_wavelengths": 1.78, "electronic_permittivity": 3.18, "refractive_index_at_589_nm": 1.83, "refractive_index_at_589_nm_by_polarisation": {"across c": 1.87, "along c": 1.73}, "birefringence_at_long_wavelengths": 0.133, "birefringence_at_589_nm": 0.141, "abbe_number": 25, "onset_of_direct_absorption_at_1_per_μm_eV": 3.43, "onset_above_band_gap_eV": 0.0, "onset_of_direct_absorption_at_10_per_μm_eV": 3.43, "direct_absorption_at_589_nm_per_μm": 0, "efficiency_of_an_ideal_solar_cell_0.5_μm_thick_by_direct_absorption_percent": 0.4}, "ground_state": {"method": "r²SCAN+rVV10", "program": "dft", "energy_above_hull_meV_per_atom": 25, "magnetic_order": "antiferromagnetic"}, "notes_on_the_results": {"notes": ["Every transition is moved up by 1.43 eV, which makes the least direct gap 3.43 eV, as in HSE06. That is also its band gap, to within 0.02 eV.", "The transition across r²SCAN+rVV10's least direct gap, at a point near k = (0.22, 0.17, 0.47), is forbidden or nearly so: its Kane energy 2|p|²/m is under 0.01 eV. The first transition at that point whose mean Kane energy is 1 eV or more lies 2.23 eV higher. But absorption is strong just above that gap, so the transition across the least direct gap doesn't describe the edge.", "Up to 10 eV, the mean ε₂, smoothed by 0.1 eV, has peaks of 1.0 at 5.2 eV, 6.1 at 5.9 eV, 7.4 at 7.1 eV and 3.5 at 9.1 eV.", "The remaining notes are on the crystal's structure and ground state.", "The ground state leaves out spin–orbit coupling, which is strong on Ru, and can change or remove the moments, and with them the order and any gap."]}, "run_times": {"this_property": ["HSE06 single point with band energies (12 atoms, 3×3×3 k-mesh, bands at 6 k-points, spin-polarised): 42 s on 16 vCPUs (AMD EPYC).", "r²SCAN+rVV10 single point with independent-particle optics (12 atoms, 180 k-points, 120 bands, k·p interpolation between the k-points, spin-polarised): 37 s on 16 vCPUs (AMD EPYC).", "r²SCAN+rVV10 single point with independent-particle optics (12 atoms, 180 k-points, 1 k-point for the optics, 32 empty bands, spin-polarised): 27 s on 16 vCPUs (AMD EPYC).", "Together these used 28 vCPU-minutes."]}}